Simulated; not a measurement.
{"material": "amorphous Zr₈₁Ta₁₉ oxide", "family": "optical oxide films and glasses", "design": {"base": "Zr", "second": "Ta", "second_percent": 19, "third": null, "third_percent": 0, "fourth": null, "fourth_percent": 0}, "nominal_atomic_percent": {"O": 67.69, "Ta": 6.14, "Zr": 26.17}, "method": "One cell of this glass, which learned potentials quenched from the melt and DFT then relaxed. One cell's values scatter about the glass's. Springs kept the hot anions from pairing. So fast a quench leaves more disorder than a real glass has, and the composition may really crystallise or unmix. VASP then calculated the cells in r²SCAN+rVV10 at one k-point, without spin. A cell counts as relaxed if no force is over 0.15 eV/Å. A learned potential proposes how the ions follow a strain or a field, and directions in which it slides are pinned. That can leave one cell's modulus a fifth too high. The moduli are Voigt's averages, an upper bound. Neighbours are counted within 1.32 times the cation's usual distance to its three nearest anions, and their means are over the cations. The mean bond length averages each kind of bond's median. The formation energy is from the elements' crystals and molecules, whose runs had their own cutoff and k-meshes, with no correction. The electrons' responses are plain r²SCAN's. The spectrum is of independent electrons on a finer mesh, with the empty bands raised by HSE06's shift. Tauc's line is fitted where α is 30,000 to 200,000 per cm, and no gap is given where it ends well below the cells' lowest transitions. The index is at 633 nm, from ε∞ in a finite field, with that spectrum's dispersion.", "check_against_measurements": {"summary": "Against measurements on dense films and bulk glasses of oxides and oxynitrides, this method's mean error, and its root-mean-square error in a change, were: density 1% low and 5% (45 cases); Young's modulus 18% low and 21% (29 cases); index 1% high and 3% (34 cases); dielectric constant κ 3% low and 37% (76 cases); Tauc gap 13% low and 23% (31 cases, and 1 with no value). Over amorphous materials of all sorts, they were 1% high and 2% for 50 bond lengths, and 1% high and 13% for 53 coordination numbers. No formation energy or thermal conductivity was compared.", "properties": {"density": {"bar": "met", "least_change_taken_as_resolved": "12%"}, "Young's modulus": {"bar": "missed, with an error in a change of 21% (23% among films), against a bar of 11% and 64% for predicting no change", "least_change_taken_as_resolved": "26%"}, "refractive index": {"bar": "missed, with an error in a change of 4.1% among films, against a bar of 3.5% and 19% for predicting no change", "least_change_taken_as_resolved": "7%"}, "dielectric constant κ": {"bar": "missed, with an error in a change of 37% (45% among films), against a bar of 15% and 90% for predicting no change", "least_change_taken_as_resolved": "57%"}, "Tauc gap": {"bar": "missed, with an error in a change of 23%, against a bar of 9% and 39% for predicting no change", "least_change_taken_as_resolved": "26%"}, "mean bond length": {"bar": "missed, with an error in a change of 2.7% among films, against a bar of 2% and 22% for predicting no change", "least_change_taken_as_resolved": "4%"}, "mean coordination number": {"bar": "missed, with an error in a change of 13% (15% among films), against a bar of 10% and 69% for predicting no change", "least_change_taken_as_resolved": "17%"}}}, "known_limit": "In the comparison with measurements, five of nine films with much La or Zr had a calculated κ of 1.6 to 1.8 times the measured one, though two of LaLuO₃ had a third too little. So a rise in κ that comes from adding either may not be real.", "atoms_in_the_cell": {"O": 67, "Ta": 6, "Zr": 26}, "density_g_per_cm3": 6.05, "youngs_modulus_gpa": 125.545, "mean_coordination": 6.375, "mean_bond_length_angstrom": 2.109, "formation_energy_ev_per_atom": -3.514, "static_dielectric_constant": 22.017, "refractive_index": 2.184, "tauc_gap_ev": 4.992, "bulk_modulus_gpa": 124.799, "shear_modulus_gpa": 47.114, "electronic_dielectric_constant": 4.598, "hse06_gap_between_levels_at_gamma_ev": 4.944, "failures": [], "structure_from_the_learned_potential": {"cubic_cell_side_angstrom": 10.78, "positions_angstrom": {"O": [[5.447, 1.145, 1.728], [7.33, 4.962, 8.078], [0.544, 2.867, 9.205], [8.002, 8.99, 6.816], [7.131, 5.701, 4.899], [10.267, 9.452, 0.766], [9.908, 4.374, 5.018], [5.373, 1.18, 7.821], [3.889, 5.906, 2.167], [8.551, 0.798, 7.095], [4.848, 9.469, 7.946], [10.26, 6.802, 9.629], [3.777, 3.705, 7.368], [2.841, 2.044, 9.05], [10.007, 7.504, 4.987], [4.651, 8.248, 10.662], [2.489, 0.055, 6.949], [1.417, 6.852, 0.378], [1.202, 5.224, 3.952], [2.182, 5.373, 6.585], [10.393, 1.69, 4.484], [4.729, 0.241, 10.179], [4.607, 8.14, 4.933], [6.148, 10.52, 5.799], [0.363, 1.405, 0.526], [2.194, 10.039, 9.33], [8.043, 1.225, 1.25], [6.611, 3.39, 1.251], [10.499, 0.042, 8.821], [9.916, 5.628, 1.915], [5.3, 3.05, 3.566], [5.194, 6.48, 7.36], [6.827, 8.257, 9.201], [5.423, 8.321, 2.369], [1.704, 10.264, 3.88], [7.048, 8.174, 4.21], [8.179, 6.222, 10.644], [6.782, 9.767, 0.741], [6.092, 3.576, 6.444], [5.297, 5.919, 9.981], [9.136, 5.958, 6.82], [6.514, 5.843, 1.866], [4.349, 10.555, 3.336], [9.177, 3.317, 7.599], [7.35, 0.065, 3.523], [3.09, 7.44, 8.261], [1.105, 4.13, 1.5], [3.528, 1.802, 4.979], [2.597, 9.215, 1.299], [8.35, 8.042, 1.707], [3.6, 3.317, 1.293], [1.742, 2.362, 3.387], [0.714, 7.715, 2.647], [7.851, 2.313, 4.87], [1.722, 7.697, 5.295], [8.868, 3.294, 2.646], [2.781, 0.94, 1.105], [0.373, 5.11, 7.988], [9.688, 9.834, 3.655], [8.888, 3.621, 10.228], [1.267, 2.632, 6.523], [4.282, 5.529, 4.851], [7.672, 0.827, 9.4], [2.448, 4.719, 9.604], [0.109, 10.316, 5.995], [0.647, 8.081, 7.795], [5.43, 3.26, 9.894]], "Ta": [[5.709, 9.625, 4.278], [0.905, 9.887, 7.748], [3.804, 0.496, 8.469], [5.006, 7.799, 8.846], [0.544, 8.83, 4.124], [1.858, 3.666, 7.948]], "Zr": [[1.868, 5.921, 2.156], [7.107, 2.128, 2.941], [10.062, 7.307, 0.812], [6.693, 7.7, 0.554], [0.024, 3.542, 3.343], [4.453, 3.541, 5.407], [9.464, 1.856, 8.903], [1.546, 1.117, 5.134], [8.173, 7.4, 5.716], [6.923, 10.404, 7.79], [9.15, 5.202, 8.86], [5.618, 6.594, 3.621], [1.819, 2.718, 0.181], [3.702, 1.805, 2.803], [4.992, 4.652, 0.825], [8.327, 4.609, 1.167], [3.437, 6.93, 6.18], [1.288, 10.37, 0.385], [8.055, 4.097, 6.049], [6.324, 1.559, 10.728], [0.291, 5.877, 5.814], [8.523, 10.106, 1.806], [8.928, 0.515, 5.155], [5.44, 4.518, 8.328], [4.426, 9.885, 1.231], [1.483, 6.533, 9.175]]}}, "structure_relaxed_by_dft": {"cubic_cell_side_angstrom": 10.752, "positions_angstrom": {"O": [[5.411, 1.134, 1.727], [7.325, 4.949, 8.064], [0.522, 2.947, 9.211], [8.116, 9.135, 6.622], [7.144, 5.679, 4.884], [10.244, 9.417, 0.773], [9.893, 4.342, 5.049], [5.394, 1.199, 7.84], [3.895, 5.897, 2.16], [8.555, 0.837, 7.137], [4.807, 9.463, 7.915], [10.255, 6.786, 9.611], [3.781, 3.641, 7.36], [2.784, 2.02, 9.021], [9.981, 7.45, 4.933], [4.685, 8.239, 10.615], [2.489, 0.052, 6.915], [1.422, 6.817, 0.392], [1.197, 5.202, 3.958], [2.217, 5.319, 6.549], [10.337, 1.652, 4.485], [4.693, 0.254, 10.17], [4.569, 8.112, 4.894], [6.091, 10.488, 5.821], [0.291, 1.403, 0.459], [2.213, 9.972, 9.28], [8.006, 1.227, 1.281], [6.565, 3.374, 1.258], [10.504, 0.019, 8.804], [9.871, 5.608, 1.938], [5.27, 3.055, 3.558], [5.204, 6.466, 7.313], [6.846, 8.34, 9.047], [5.445, 8.319, 2.356], [1.699, 10.245, 3.832], [7.006, 8.138, 4.232], [8.171, 6.221, 10.614], [6.781, 9.743, 0.7], [6.065, 3.582, 6.417], [5.33, 5.94, 9.933], [9.128, 5.965, 6.832], [6.494, 5.832, 1.837], [4.318, 10.519, 3.326], [9.167, 3.316, 7.62], [7.299, 0.03, 3.527], [3.106, 7.434, 8.217], [1.078, 4.122, 1.506], [3.498, 1.79, 4.952], [2.589, 9.194, 1.257], [8.321, 8.017, 1.725], [3.572, 3.312, 1.292], [1.71, 2.359, 3.384], [0.71, 7.684, 2.635], [7.802, 2.259, 4.9], [1.715, 7.667, 5.272], [8.793, 3.305, 2.685], [2.705, 0.957, 1.113], [0.408, 5.127, 7.962], [9.659, 9.799, 3.637], [8.83, 3.597, 10.238], [1.244, 2.603, 6.529], [4.283, 5.518, 4.824], [7.661, 0.806, 9.414], [2.502, 4.725, 9.576], [0.117, 10.247, 5.96], [0.653, 8.017, 7.741], [5.4, 3.272, 9.868]], "Ta": [[5.688, 9.61, 4.275], [0.926, 9.832, 7.715], [3.808, 0.495, 8.439], [5.011, 7.782, 8.797], [0.541, 8.815, 4.107], [1.865, 3.664, 7.92]], "Zr": [[1.875, 5.9, 2.171], [7.065, 2.114, 2.966], [10.041, 7.279, 0.83], [6.689, 7.682, 0.544], [10.746, 3.526, 3.355], [4.413, 3.534, 5.387], [9.461, 1.841, 8.933], [1.515, 1.104, 5.123], [8.177, 7.394, 5.711], [6.941, 10.349, 7.805], [9.149, 5.173, 8.851], [5.633, 6.569, 3.615], [1.784, 2.726, 0.18], [3.663, 1.791, 2.794], [4.96, 4.643, 0.803], [8.274, 4.601, 1.181], [3.435, 6.915, 6.137], [1.268, 10.351, 0.343], [8.044, 4.063, 6.059], [6.3, 1.572, 10.705], [0.305, 5.864, 5.813], [8.502, 10.082, 1.801], [8.871, 0.454, 5.201], [5.431, 4.506, 8.287], [4.423, 9.857, 1.231], [1.501, 6.536, 9.163]]}}, "run_times": ["melt and quench on the learned potential PET-MAD-S 1.6 (with VASP's single points, to correct its pressure), 6 runs (99 atoms): 3,419 to 7,706 s each on 4 vCPUs (AMD EPYC, Intel Xeon).", "r²SCAN+rVV10 relaxation in VASP, 6 runs (99 atoms): 344 to 1,109 s each on 16 vCPUs (AMD EPYC, Intel Xeon).", "r²SCAN response to a field in VASP, 4 runs (99 atoms): 1,008 to 2,442 s each on 16 vCPUs (AMD EPYC, Intel Xeon).", "r²SCAN+rVV10 force constants in VASP, 4 runs (99 atoms): 473 to 808 s each on 16 vCPUs (AMD EPYC, Intel Xeon).", "r²SCAN+rVV10 elastic constants in VASP, 6 runs (99 atoms): 885 to 1,201 s each on 16 vCPUs (AMD EPYC, Intel Xeon).", "HSE06 levels in VASP, 4 runs (99 atoms): 168 to 422 s each on 16 vCPUs (AMD EPYC, Intel Xeon).", "r²SCAN optical spectrum in VASP, 4 runs (99 atoms): 597 to 1,136 s each on 16 vCPUs (AMD EPYC, Intel Xeon)."]}